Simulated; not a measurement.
{"formula": "K3PuO4(OH)2·2H2O", "space_group": "P2_1/c", "property": "orbital make-up of the electronic states", "method": {"name": "r²SCAN+U (U = 1 eV on Pu), with Löwdin's projections of the states", "program": "dft", "known_error": "We haven't tested it with a U on an f shell, and without a U another choice of orbitals often changes a share by 10 to 60% of itself, and typically moves a centre by 0.1 eV, or by 0.3 for an early metal's d and 0.7 for a metal's p."}, "notes": ["The DFT code projects the states on free atoms' orbitals, made orthogonal by Löwdin's method, and our own script averages over energy, so counts and shares are approximate.", "A shell's centre is the mean energy of the middle 80% of its filled states, over all its element's atoms, and its marks are the means around their 10% and 90% points. Its count includes its share of the bonds, so a formally empty shell has one too.", "What a shell has below the lowest energy that is counted, as in the 2s bands of N, O and F, is left out, so its count can be short.", "Energies are from the valence-band top, and states are counted down to −12 eV, or −17 for K 3p. A shell may have gaps between its marks, so its centre is a mean and needn't be a level. Weight in a distant band can pull a mark far out, and the centre too.", "The U lowers the filled states of the shell that it acts on and raises the empty ones, so these figures depend on its size.", "In reality the 5f states of Pu are much changed by spin–orbit coupling and by correlation, which are left out, so their figures are only a rough guide.", "The shares of the highest filled and the lowest empty state are means over any states that are degenerate with them. Those within 0.3 eV can differ, since a flatter band nearby can outweigh that state.", "The rest of the states lies in shells that aren't named, such as most elements' outer s, or in no orbital, as between the atoms. Most metals' empty p shells aren't projected on, so their neighbours' counts and shares take in part of that weight.", "The d shell of Pu is wide enough to take in part of the neighbours' states, so its weight in the filled states can be too high.", "The remaining notes are on the crystal's structure and ground state.", "With spin–orbit coupling a gap in r²SCAN+U is usually too narrow, so it needn't be nearer the real one than the gap without.", "r²SCAN+U can choose the wrong magnetic order, or give one to a crystal that really has none."], "caution": "The crystal's structure or ground state is in some doubt; see the notes after the results.", "values": {"filled_shells": {"K 3p": {"electrons_per_atom": 6.0, "centre_eV": -11.61, "lower_mark_eV": -11.9, "upper_mark_eV": -11.4}, "Pu 6d": {"electrons_per_atom": 1.7, "centre_eV": -3.05, "lower_mark_eV": -5.2, "upper_mark_eV": -2.1}, "Pu 5f": {"electrons_per_atom": 4.8, "centre_eV": -1.64, "lower_mark_eV": -2.9, "upper_mark_eV": -0.5}, "O 2p": {"electrons_per_atom": 4.8, "centre_eV": -2.34, "lower_mark_eV": -5.8, "upper_mark_eV": -0.4}, "H 1s": {"electrons_per_atom": 0.3, "centre_eV": -6.35, "lower_mark_eV": -7.6, "upper_mark_eV": -4.0}}, "shares_within_0.3_eV_of_the_valence_band_top_percent": {"O 2p": 81, "Pu 5f": 11, "the rest": 7}, "shares_within_0.3_eV_of_the_conduction_band_bottom_percent": {"Pu 5f": 81, "O 2p": 16, "H 1s": 1, "the rest": 3}, "shares_of_the_highest_filled_state_percent": {"O 2p": 82, "Pu 5f": 10, "the rest": 8}, "shares_of_the_lowest_empty_state_percent": {"Pu 5f": 83, "O 2p": 12, "H 1s": 2, "the rest": 3}, "other_spins_edge_below_the_valence_band_top_eV": 0.15, "other_spins_edge_above_the_conduction_band_bottom_eV": 0.1, "top_and_bottom_have_opposite_spins": true}, "structure": {"cell": {"a": 7.477, "b": 8.281, "c": 7.863, "beta": 117.04}, "sites": [["K", "2a", 0, 0, 0], ["K", "4e", 0.416, 0.1919, 0.9549], ["Pu", "2c", 0, 0, 0.5], ["O", "4e", 0.134, 0.1941, 0.5703], ["O", "4e", 0.1979, 0.5885, 0.3001], ["O", "4e", 0.2002, 0.5768, 0.9212], ["O", "4e", 0.4374, 0.5026, 0.7636], ["H", "4e", 0.1715, 0.6999, 0.3214], ["H", "4e", 0.353, 0.5287, 0.8271], ["H", "4e", 0.4288, 0.5245, 0.1344]], "relaxed_in": "r²SCAN+U (U = 1 eV on Pu)", "starting_structure": "a calculated one from the Materials Project"}, "ground_state": {"method": "r²SCAN+U", "program": "dft", "energy_above_hull_meV_per_atom": 18, "magnetic_order": "ferromagnetic", "kind_of_order_is_decided_in_this_method": false}, "notes_on_the_results": {"notes": ["The highest energy at which K 3p holds most of the states is −11.24 eV, and the next band begins 3.50 eV above that.", "The remaining notes are on the crystal's structure and ground state.", "The crystal lies 18 meV per atom above another structure of this formula, one from the Materials Project in space group P2_1/c too but with its atoms arranged differently.", "The ground state's moments on plutonium are the spins alone, without the orbital moments that spin–orbit coupling brings. The real moments on plutonium, and their order, may be quite different, or they may vanish.", "The magnetic order is undecided, since the lowest states are too close to rank with confidence.", "The gap depends on the order: in r²SCAN+U and on the same k-points, another state, with opposed spins and no net moment, has a gap that is 0.08 eV wider.", "The electrons with a U may settle in several states, and this is the lowest that a search found in this cell."]}, "run_times": {"this_property": ["r²SCAN+U single point with density of states (36 atoms, 48 k-points, 504-point k-mesh for the density of states, spin-polarised): 2.1 min on 16 vCPUs (AMD EPYC)."]}}